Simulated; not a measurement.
{"formula": "Ba2BiScO6", "space_group": "Fm-3m", "property": "quasiparticle band gap", "method": {"name": "G₀W₀ from r²SCAN, without phonons or spin–orbit coupling, but for the values that name the coupling", "program": "dft", "known_error": "In our tests on nine simple compounds of Tl, Pb or Bi, G₀W₀ from r²SCAN was 0.3 eV too wide on average with spin–orbit coupling."}, "notes": ["For the gap with spin–orbit coupling, each band edge is moved as the coupling moves it in r²SCAN.", "Excitons absorb light below this gap: by some tens of meV in a covalent semiconductor, by up to several tenths of an eV in an oxide, and by 1 to 4 eV where molecular ions or separate groups, such as NO₂⁻ or VO₄³⁻, hold them.", "The DFT code gives the quasiparticle levels, and our own scripts extrapolate them in plane waves and k-points and interpolate them onto a denser mesh of k-points.", "Coordinates of k are in the reciprocal axes of the conventional cell."], "caution": "Some of these results are doubtful; see the notes after them.", "structure": {"cell": {"a": 8.383}, "sites": [["Ba", "8c", 0.25, 0.25, 0.25], ["Bi", "4a", 0, 0, 0], ["Sc", "4b", 0.5, 0.5, 0.5], ["O", "24e", 0.2499, 0, 0]], "relaxed_in": "r²SCAN", "starting_structure": "a calculated one from the Alexandria database"}, "values": {"band_gap_eV": 3.83, "gap_type": "direct, or nearly so", "valence_top_at": "Γ", "conduction_bottom_at": "Γ", "least_direct_gap_eV": 3.83, "numerical_error_eV": 0.06, "quasiparticle_weight_at_valence_top": 0.75, "quasiparticle_weight_at_conduction_bottom": 0.8, "gap_between_the_same_states_in_r²SCAN_eV": 2.47, "gap_between_the_same_states_with_bare_exchange_eV": 11.4, "band_gap_with_spin_orbit_eV": 3.86, "least_direct_gap_with_spin_orbit_eV": 3.86}, "ground_state": {"method": "r²SCAN", "program": "dft", "energy_above_hull_meV_per_atom": 0, "band_gap_eV": 2.38, "band_gap_with_spin_orbit_eV": 2.41, "magnetic_order": "none"}, "notes_on_the_results": {"notes": ["Other k-points, in another valley or along a flat band, lie so near an edge in energy that whether the gap is direct is too close to tell. Taken at face value, the valence band is 0.02 eV lower at a point near k = (0.5, 0, 0) than at Γ.", "In r²SCAN the conduction-band bottom lies elsewhere, at X. G₀W₀ puts the band there 0.12 eV above its own bottom.", "On 64 k-points, with the screening and the empty bands cut off at 100 eV, G₀W₀'s gap is an unconverged 3.76 eV. Extrapolating the mesh, from 16 and 64 points, changes that by −0.01 eV. Extrapolating the basis, by runs with harder PAW files and cutoffs of up to 260 eV on a coarser mesh, and by a remainder that is fitted to higher cutoffs in small cells, changes it by +0.08 eV. The numerical error is about ±0.06 eV, mostly from the basis."]}, "run_times": {"this_property": ["G₀W₀@r²SCAN quasiparticle energies with their ground state, 6 runs (10 atoms): from 5 s (4 k-points, 375 bands, 100 eV screening cutoff) to 34 s (4 k-points, 1,447 bands, 260 eV screening cutoff) on 4 vCPUs, summing to 99 s.", "r²SCAN single point with band energies (10 atoms, 4×4×4 k-mesh, bands at 4 k-points): 7 s on 4 vCPUs (Intel Xeon).", "r²SCAN+SOC single point with band energies (10 atoms, 4×4×4 k-mesh, with a search for the band edges over many further k-points): 5 s on 16 vCPUs (Intel Xeon).", "Together these used 8.4 vCPU-minutes."]}}